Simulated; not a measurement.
{"formula": "Rb3RuF6", "space_group": "P-1", "property": "orbital make-up of the electronic states", "method": {"name": "r²SCAN, with Löwdin's projections of the states", "program": "our DFT code", "known_error": "In our tests on 61 crystals, our DFT code and VASP agreed within 0.05 eV on a centre and 1 point on a share nine times in ten, but another choice of orbitals often changes a share by 10 to 60% of itself, and typically moves a centre by 0.1 eV, or by 0.3 for an early metal's d and 0.7 for a metal's p."}, "notes": ["Our DFT code projects the states on free atoms' orbitals, made orthogonal by Löwdin's method, and our own script averages over energy, so counts and shares are approximate.", "A shell's centre is the mean energy of the middle 80% of its filled states, over all its element's atoms, and its marks are the means around their 10% and 90% points. Its count includes its share of the bonds, so a formally empty shell has one too.", "What a shell has below the lowest energy that is counted, as in the 2s bands of N, O and F, is left out, so its count can be short.", "Energies are from the valence-band top, and states are counted down to −12 eV, or −17 for Rb 4p. A shell may have gaps between its marks, so its centre is a mean and needn't be a level. Weight in a distant band can pull a mark far out, and the centre too.", "The shares of the highest filled and the lowest empty state are means over any states that are degenerate with them. Those within 0.3 eV can differ, since a flatter band nearby can outweigh that state.", "The rest of the states lies in shells that aren't named, such as most elements' outer s, or in no orbital, as between the atoms. Most metals' empty p shells aren't projected on, so their neighbours' counts and shares take in part of that weight.", "These states are calculated without spin–orbit coupling, which would split Rb 4p.", "The remaining notes are on the crystal's structure and ground state.", "r²SCAN can choose the wrong magnetic order, or give one to a crystal that really has none."], "caution": "The crystal's structure or ground state is in some doubt; see the notes after the results.", "values": {"filled_shells": {"Rb 4p": {"electrons_per_atom": 6.0, "centre_eV": -10.96, "lower_mark_eV": -11.2, "upper_mark_eV": -10.6}, "Ru 4d": {"electrons_per_atom": 6.0, "centre_eV": -2.3, "lower_mark_eV": -6.7, "upper_mark_eV": 0.0}, "F 2p": {"electrons_per_atom": 5.7, "centre_eV": -5.14, "lower_mark_eV": -6.5, "upper_mark_eV": -4.2}}, "shares_within_0.3_eV_of_the_valence_band_top_percent": {"Ru 4d": 80, "F 2p": 18, "the rest": 2}, "shares_within_0.3_eV_of_the_conduction_band_bottom_percent": {"Ru 4d": 83, "F 2p": 15, "the rest": 2}, "shares_of_the_highest_filled_state_percent": {"Ru 4d": 80, "F 2p": 19, "the rest": 1}, "shares_of_the_lowest_empty_state_percent": {"Ru 4d": 84, "F 2p": 14, "the rest": 3}, "other_spins_edge_below_the_valence_band_top_eV": 0.38, "other_spins_edge_above_the_conduction_band_bottom_eV": 1.54, "top_and_bottom_have_opposite_spins": false}, "structure": {"cell": {"a": 6.163, "b": 6.289, "c": 6.592, "alpha": 61.04, "beta": 62.5, "gamma": 62.08}, "sites": [["Rb", "1a", 0, 0, 0], ["Rb", "2i", 0.2574, 0.234, 0.2695], ["Ru", "1h", 0.5, 0.5, 0.5], ["F", "2i", 0.2082, 0.3645, 0.6466], ["F", "2i", 0.2745, 0.7676, 0.6695], ["F", "2i", 0.3825, 0.7402, 0.2081]], "relaxed_in": "r²SCAN", "starting_structure": "a calculated one from the Alexandria database"}, "ground_state": {"method": "r²SCAN", "program": "our DFT code", "energy_above_hull_meV_per_atom": 14, "magnetic_order": "ferromagnetic", "kind_of_order_is_decided_in_this_method": false}, "notes_on_the_results": {"notes": ["The highest energy at which Rb 4p holds most of the states is −10.64 eV, and the next band begins 3.50 eV above that.", "The remaining notes are on the crystal's structure and ground state.", "Only estimates put some other structures of this formula higher, so one may still be lower. They rest partly on a stored DFT result in VASP's r²SCAN+rVV10, shifted by a fit to the scale of our DFT code's r²SCAN, and partly on a structure that a learned potential relaxed, and DFT didn't.", "The magnetic order is undecided, since the lowest states are too close to rank with confidence.", "The gap depends on the order: in r²SCAN and on the same k-points, another state, with opposed spins and no net moment, has a gap that is 0.06 eV wider.", "Without a U, the gap in r²SCAN of a compound with moments on an open d shell can be several times too narrow.", "The ground state leaves out spin–orbit coupling, which is strong on Ru, and can change or remove the moments, and with them the order and any gap."]}, "run_times": {"this_property": ["Our DFT code, r²SCAN single point with density of states (10 atoms, 252 k-points, 1,320-point k-mesh for the density of states, spin-polarised): 66 s on 16 vCPUs (AMD EPYC)."]}}